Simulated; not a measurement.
{"formula": "C14H13N5O5", "space_group": "P-1", "property": "point defect", "of": {"defect": "O vacancy", "site": ["O", "2i", 0.381, 0.7292, 0.931]}, "method": {"name": "r²SCAN+rVV10 supercell at one k-point, searched from several starting structures in PBEsol, corrected for its size, and set against HSE06's band edges", "program": "VASP 6.6.1, with our DFT code for the band edges and the permittivity, and pydefect 0.10.1 for the correction", "known_error": "Seven anion vacancies' levels were 0.6 eV from measured ones on average; formation energies were 0.5 eV off for Schottky and Frenkel pairs, nearly all in halides, and a like calculation of neutral oxygen vacancies was 0.8 eV off."}, "notes": ["Charges from +2 to −2 were calculated, in a supercell of 148 atoms whose images lie 9.3 Å apart. There, at one mean-value k-point, away from Γ, VASP relaxed twelve defect structures with PBEsol, and then, with r²SCAN+rVV10, the best at each charge that the defect held. A relaxation stops, often at its first step in the second functional, once it is predicted to gain under 4 meV more in the first or 8 meV in the second, and that gain is counted. One that runs out of steps may have up to 50 meV left. The size correction (after Kumagai and Oba) uses a static permittivity of 2.7 to 6.2 by axis. Of three sites it is on the one that is lowest at a charge of 0, by 3.01 and 3.18 eV in PBEsol. Its other charges were started only there, and on another site its levels may differ. Of the five sites that O has, only three were calculated."], "caution": "Some of these results are doubtful; see the notes after them.", "values": {"host_band_gap_eV": 2.57, "stable_charges": [1, 0], "transition_levels": [{"charges": "+1/0", "above_valence_band_eV": 0.21, "below_conduction_band_eV": 2.36}], "formation_energy_with_fermi_level_at_valence_band_top_eV": {"+1": -1.01, "0": -0.8, "-1": 2.01}, "formation_energy_with_fermi_level_in_mid_gap_eV": -0.8, "growth_for_these_energies": {"chemical_potentials_from_elements_at_0_K_eV": {"O": -2.23}, "in_equilibrium_with": ["the phases into which the crystal would decompose, in its place", "elemental C", "solid C₃H₃O₃N₃ from the Materials Project", "solid NH₄CH₂O₂N from the Materials Project", "solid NH₄HCO₃ from the Materials Project"]}, "unpaired_electrons": {"+1": 1, "0": 0}, "capture_of_a_carrier": {"charge_before": 1, "captures": "electron", "zero_phonon_line_eV": 2.36, "relaxation_energy_eV": 0.45, "mean_phonon_energy_meV": 117, "huang_rhys_factor": null, "classical_barrier_to_nonradiative_capture_eV": 2.0, "emission_peak_if_radiative_eV": 1.91, "emission_width_at_300_K_eV": 0.55}}, "structure": {"cell": {"a": 5.814, "b": 7.672, "c": 16.149, "alpha": 82.38, "beta": 81.01, "gamma": 86.44}, "sites": [["C", "2i", 0.0386, 0.4538, 0.1149], ["C", "2i", 0.0309, 0.4839, 0.807], ["C", "2i", 0.0707, 0.2212, 0.5222], ["C", "2i", 0.1015, 0.9716, 0.1008], ["C", "2i", 0.1086, 0.0574, 0.2458], ["C", "2i", 0.1638, 0.5025, 0.2333], ["C", "2i", 0.2074, 0.5481, 0.312], ["C", "2i", 0.2184, 0.9768, 0.1768], ["C", "2i", 0.2306, 0.6957, 0.5524], ["C", "2i", 0.2702, 0.4042, 0.1132], ["C", "2i", 0.2946, 0.6253, 0.4679], ["C", "2i", 0.4195, 0.9938, 0.319], ["C", "2i", 0.4413, 0.9012, 0.1822], ["C", "2i", 0.458, 0.0918, 0.7459], ["H", "2i", 0.0645, 0.8803, 0.7543], ["H", "2i", 0.0425, 0.9307, 0.9016], ["H", "2i", 0.0679, 0.5584, 0.9327], ["H", "2i", 0.071, 0.1539, 0.3956], ["H", "2i", 0.0316, 0.8422, 0.1014], ["H", "2i", 0.225, -0.0063, 0.0426], ["H", "2i", 0.2029, 0.4383, 0.7813], ["H", "2i", 0.2862, 0.1503, 0.7392], ["H", "2i", 0.3245, 0.4825, 0.4751], ["H", "2i", 0.3726, 0.5014, 0.3328], ["H", "2i", 0.4523, 0.6858, 0.4325], ["H", "2i", 0.4933, 0.0059, 0.3755], ["H", "2i", 0.4667, 0.1624, 0.8703], ["O", "2i", 0.255, 0.1566, 0.5399], ["O", "2i", 0.3491, 0.4315, 0.1845], ["O", "2i", 0.3592, 0.322, 0.9832], ["O", "2i", 0.3431, 0.6752, 0.6106], ["O", "2i", 0.381, 0.7292, 0.931], ["N", "2i", 0.0202, 0.7852, 0.5514], ["N", "2i", 0.0481, 0.6409, 0.3539], ["N", "2i", 0.0901, 0.6784, 0.4281], ["N", "2i", 0.2063, 0.0664, 0.3147], ["N", "2i", 0.4264, 0.3278, 0.0521]], "relaxed_in": "r²SCAN+rVV10", "starting_structure": "a measured one from the Crystallography Open Database"}, "ground_state": {"method": "r²SCAN+rVV10", "program": "our DFT code", "energy_above_hull_meV_per_atom": 346, "magnetic_order": "none"}, "notes_on_the_results": {"notes": ["Its formation energy is below zero at every Fermi level, so either the crystal takes up this defect in bulk, or a competing phase that would limit it isn't listed.", "Aligned by the mean electrostatic potential, HSE06's valence-band top lies 0.33 eV below r²SCAN+rVV10's, and its conduction-band bottom 0.33 eV above r²SCAN+rVV10's, whose gap is 1.91 eV with the supercell's settings. Unless it is said below, a deep level stays put while those edges move, so its depth changes by that edge's shift.", "No negative state was found to be stable in the gap (though the crossing (0/−1) lies only 0.24 eV inside the conduction band).", "At a charge of 0, its nearest N (at first 1.23 Å away) moves about 0.15 Å inwards. At a charge of +1, with one unpaired electron and 69% of the atoms' spin on one O and one N, its nearest N (at first 1.23 Å away) moves by under 0.05 Å on average.", "By these energies the crystal can't form from H₂, N₂ and O₂ at 1000 K and 1 bar (−0.71 eV for H, −1.03 eV for N and −1.10 eV for O), so, of the growths that its competing phases allow, the one that needs the least of those gases is taken, whether or not it is the best. These energies put the crystal 345 meV per atom above its competing phases of other formulas, so it is taken as level with them, which narrows the chemical potentials' range or fixes them.", "At a charge of +1 the defect can capture an electron from the conduction-band bottom, which frees 2.36 eV. The atoms then move, by 1.7 amu^½ Å in mass-weighted distance, and give 0.45 eV to phonons, so the emission peaks at 1.91 eV. Of that relaxation, 0.11 eV is the correction for the cell's size, mostly for the ions' polarisation beyond it. The motion and its forces are only those within the cell. By the forces that set off that motion, the phonons' mean energy is 117 meV, and so the Huang–Rhys factor is 3.9. That makes the band 0.54 eV wide at half its height in the cold, and 0.55 eV at 300 K. The two states' parabolas cross 2.0 eV up, which is the classical barrier to capture without light. Any error in HSE06's gap passes into these energies. Stiff modes rule the phonons' mean energy, and far softer ones the atoms' motion, so that Huang–Rhys factor can't be trusted. The electron is taken from its band's edge, though by this method it first traps itself in this crystal, by perhaps 0.28 eV, which would lower the zero-phonon line by as much. In our tests in GaN, this method's emission peaks were 0.15 to 0.9 eV too low.", "With the Fermi level at the valence-band top, the formation energy is 5.67 eV at a charge of −2. By these runs that charge is never stable, and in a larger cell the defect may not keep it.", "With the Fermi level less than 1.01 eV above the valence-band top its energy is below zero, so it would form until it had pushed the Fermi level back. No growth is in equilibrium with so unstable a crystal. Its own atoms' chemical potentials are on average 0.35 eV higher than those that are used, and one element's may be many times that, which would shift the formation energies, but not the levels.", "At a charge of −1, where it isn't stable, the last carriers may be the band's own, which only so small a cell holds near the defect. The level (+1/0) lies inside r²SCAN's own valence band, and would leave the gap if it moved with that edge to HSE06's. By this method, the last hole at a charge of +1 is bound hardly more deeply, if at all, than one that traps itself in the perfect crystal, which gains 0.55 eV with its self-interaction avoided. So it may belong or pass to the host, and that charge may not be stable. HSE06 often makes so wide a gap too narrow, by a few tenths of an eV or, in the widest, by over 2 eV, so levels may lie further from one edge or both than is given, and one just inside the true gap may be missed. The edges' error also passes into the formation energies of charged states, and of those with a shallow or localised carrier.", "The remaining notes are on the crystal's structure and ground state.", "Its volume ends 5% smaller than in the measured structure from which it began. The calculation leaves out thermal and zero-point expansion.", "In our tests on crystals of molecules, so narrow a gap in r²SCAN+rVV10 was typically 25 to 40% narrower than HSE06's, which may itself be too narrow."]}, "run_times": {"this_property": ["Our DFT code, r²SCAN single point, 2 runs (74 atoms): 9 s (18 k-points) and 33 s (60 k-points) on 16 vCPUs (AMD EPYC).", "Our DFT code, r²SCAN single point with band energies, 3 runs (74 atoms): from 17 s (32 k-points, bands at 4 k-points) to 26 s (18 k-points, bands at 72 k-points) on 16 vCPUs (AMD EPYC), summing to 65 s.", "Our DFT code, HSE06 single point with band energies (74 atoms, 18 k-points, bands at 3 k-points): 6.3 min on 32 vCPUs (AMD EPYC).", "Our DFT code, r²SCAN DFPT Γ-point phonons, permittivity and Born charges with their ground state (74 atoms, 24 k-points, further k-points of its own for the field's response): 3.7 min on 16 vCPUs (AMD EPYC).", "pydefect, finite-size charge corrections, 15 runs: 2 to 4 s each on 4 vCPUs, summing to 46 s.", "Its runs, timed or not, include those on the perfect crystal, and any on an element, but not those behind its hull of competing phases."]}}